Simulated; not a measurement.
{"property": "adsorption energy", "adsorbate": "SiMe3(NMe2)", "adsorbate_name": "(dimethylamino)trimethylsilane", "adsorbate_formula": "C5H15NSi", "surface": "bare Ru(10-10)", "definition": "The energy of the slab with one adsorbate, less those of the relaxed clean slab and the free adsorbate, so that a negative one means binding. It has no zero-point, thermal or spin–orbit term.", "method": "Plane-wave PAW DFT, with a dipole correction and Gaussian smearing of 0.2 eV, extrapolated to none. r²SCAN+rVV10 relaxed the slabs at a cutoff of 570 eV with a Γ-centred 3×3 mesh. rev-vdW-DF2 and vdW-DF2 each relaxed the lowest structure and its references again, with no search of its own (so a looser form may be lower in it) and with the slab scaled to its own lattice, at 510 eV (570 for vdW-DF2). The free adsorbate is in a box, at Γ with 0.01 eV of smearing, relaxed from a conformer that the learned potential OrbMol chose. The DFT code's cutoffs are the middle of a smooth edge, and its single points have its search for lower electronic states. The slab's runs have no spin, though r²SCAN+rVV10 would lower the clean one's free energy at this smearing by 0.22 eV by making it magnetic, which is probably an artefact.", "slab": "The slab was cut from the bulk crystal, with 8 atomic layers. The lowest 4 are held at the bulk's places. Its cell has 64 Ru, and one adsorbate on one side, which is 1.09 per nm².", "search": "The learned potential PET-MAD with D3 and another learned potential proposed poses from 240 starts and 48 further moves. DFT took a few steps in 11 trials, and went on to relax 5. The search was for the whole molecule, and didn't look for its reactions, whose products may lie much lower. Starts were put in contact, so a barrier may lie between the gas and a structure here.", "known_errors": "Against 16 measured energies of NH₃ and small organic molecules on Cu, Ag, Au and Pt, r²SCAN+rVV10 failed our check. It missed them by 0.22 eV on average (31% of their mean), always binding too strongly, and changes between like cases by 0.22 eV (42%). The other methods' errors in the energies were 11% in rev-vdW-DF2, 34% in vdW-DF2 and 55% in RPBE (4 cases). None of those adsorbates had Si. Against the RPA on its own structures, on Cu, Ru, Mo and TiN, r²SCAN+rVV10 bound molecules more strongly by 0.42 eV on average (44%, in 38 cases), and atoms and radicals by 0.45 eV (12%, in 17). rev-vdW-DF2 did so by 21% and 13%. In 70 random cases, two searches that were at least as thorough as this one differed by over 0.05 eV in five (by up to 1.2 eV, or about 50%), and in a sixth only one of them found a minimum with the molecule whole. So a lower structure is missed in a few per cent or more. In 25 cases, 1.3 to 2 times the area moved the energy by 0.02 eV on average (1%), and 0.19 at most. On ten metallic faces two more held layers moved CO's and O's energies by 0.06 eV on average (2%), and by 0.13 at most.", "adsorption_energy_eV": {"r²SCAN+rVV10": -1.95, "rev-vdW-DF2": -1.61, "vdW-DF2": -1.02}, "agreement": "The 3 functionals agree on the sign. They span 0.93 eV, or 48% of r²SCAN+rVV10's value.", "lower_product_from_another_start": {"about": "So in r²SCAN+rVV10 the whole adsorbate is at best metastable. The barrier to this wasn't calculated and may be high, and other products may lie lower.", "binding": "It is split into C4H12NSi (bonded to the surface's Ru) and CH3 (bonded to the surface's Ru). Within the adsorbate 1 Si–C bond opened.", "energy_from_the_same_zero_eV": {"r²SCAN+rVV10": -2.92, "rev-vdW-DF2": -2.51, "vdW-DF2": -1.52}}, "log10_of_the_desorption_rate_per_s": {"about": "Only an estimate, which takes the binding energy for the barrier. Its prefactor of 1e16 per second is assumed, and could be off by two or three powers of ten. Each 0.1 eV of error in the energy is about another, and r²SCAN+rVV10 mostly binds too strongly, so the true rate is probably higher, and may lie outside the range. A reaction may come first.", "150 °C": {"r²SCAN+rVV10": -7, "range_over_the_functionals": [-7, 4]}, "300 °C": {"r²SCAN+rVV10": -1, "range_over_the_functionals": [-1, 7]}}, "in_r²SCAN+rVV10": {"geometry": {"about": "A bond here is a distance within 0.4 Å of the sum of two covalent radii, or 0.3 Å with H.", "binding": "Its N is bonded to 1 Ru of the surface; 1 of its C is bonded to 1 Ru of the surface.", "bonds_to_the_surface": {"adsorbate N (which had bonds to 2 C and 1 Si) to surface Ru": {"ang": [2.3], "bond_index_ICOBI": [0.29]}, "adsorbate C (which had bonds to 3 H and 1 Si) to surface Ru": {"ang": [2.6], "bond_index_ICOBI": [0.08]}}, "height_of_its_lowest_N_over_the_outermost_Ru_ang": 2.34, "its_most_changed_bonds_free_and_adsorbed_ang": {"Si–N": [[1.735, 1.814]], "C–N": [[1.449, 1.485], [1.449, 1.476]], "C–H": [[1.092, 1.116], [1.096, 1.117], [1.092, 1.108], [1.092, 1.098]]}, "angles_free_and_adsorbed_deg": {"at its bonded N": [[111.6, 120.0, 120.1], [107.6, 109.2, 111.0]]}, "largest_move_in_the_slab_but_for_H_ang": {"Ru": 0.08}, "shortest_distance_to_its_periodic_images_ang": 4.61}, "parts_of_the_energy_eV": {"straining_the_slab": 0.06, "straining_the_adsorbate": 0.28, "between_its_periodic_images_without_the_slab": -0.01, "joining_the_two_in_those_shapes": -2.28}, "rVV10's_term_within_the_whole_eV": -0.78, "bader_charges_e": {"net_on_the_adsorbate's_atoms": 0.03, "at_its_closest_bonds_before_and_after": {"adsorbate N (which had bonds to 2 C and 1 Si)": [-1.51, -1.41], "adsorbate C (which had bonds to 3 H and 1 Si)": [-0.73, -0.84], "surface Ru": [-0.06, 0.09]}}, "dipole_of_the_free_adsorbate_debye": 0.21, "work_function_clean_and_covered_eV": [4.83, 3.28], "d_band_centre_of_the_clean_site_from_the_fermi_level_eV": {"Ru": -1.62}, "other_relaxed_structures": [{"binding": "Its H is near enough to the surface's Ru for a long or partial bond.", "closest_bonds": ["adsorbate H (which had bonds to 1 C) to surface Ru, 2.08 Å"], "energy_from_the_same_zero_eV": -1.38}], "structure": {"about": "In Å, from the slab's nearest atom, with z along the outward normal.", "cell_ang": [[10.788, 0.0, 0.0], [-5.394, 8.504, 0.0], [0.0, 0.0, 29.0]], "adsorbate": ["Si -1.80 0.69 3.26", "C -0.13 0.23 2.59", "H 0.20 1.02 1.86", "H 0.67 0.20 3.34", "H -0.14 -0.77 2.12", "C -2.17 2.51 3.17", "H -1.31 3.08 3.52", "H -3.03 2.78 3.79", "H -2.37 2.82 2.14", "C -1.89 0.16 5.06", "H -2.90 0.23 5.47", "H -1.26 0.83 5.65", "H -1.53 -0.85 5.22", "C -2.98 -1.67 2.71", "N -3.04 -0.23 2.32", "C -4.40 0.25 2.61", "H -1.99 -2.07 2.52", "H -3.70 -2.23 2.11", "H -3.23 -1.78 3.77", "H -4.51 1.30 2.32", "H -4.66 0.13 3.67", "H -5.14 -0.38 2.07"], "nearest_atoms_of_the_slab": ["Ru 0.00 0.00 0.00", "Ru -5.43 0.00 -0.03", "Ru -2.74 -0.01 0.05", "Ru -2.72 4.24 -0.03", "Ru -4.07 -2.14 -0.71", "Ru 1.34 2.13 -0.71", "Ru -1.38 2.12 -0.71", "Ru -2.72 -4.26 -0.04", "Ru -4.06 2.12 -0.71", "Ru -1.37 -2.14 -0.70", "Ru 2.69 -0.01 -0.03", "Ru -5.41 -4.26 -0.04", "Ru 1.33 -2.14 -0.70", "Ru -6.76 -2.15 -0.70", "Ru -6.76 2.13 -0.70", "Ru -5.41 4.25 -0.03"]}}, "as_the_other_functionals_relaxed_it": {"rev-vdW-DF2": {"lattice_longer_by_percent": 0.5, "bond_from_its_N_to_Ru_ang": 2.31}, "vdW-DF2": {"lattice_longer_by_percent": 3.6, "binding": "Its N is bonded to 1 Ru of the surface.", "bond_from_its_N_to_Ru_ang": 2.54}}, "orbital_levels_from_the_vacuum_eV": {"about": "An empty level within 1.2 eV of the vacuum is left out.", "r²SCAN+rVV10": {"free_adsorbate": {"highest_filled": -4.97}}}, "runs_below": "They are those on the slab with its adsorbate, and any that ran out of memory. The references' had like inputs, and are left out with their warnings. The first steps were stopped after six on purpose, which the DFT code can call a failure.", "run_times": ["relaxations with a learned potential, and not DFT (86 atoms): 19 s on one shared H100.", "search for poses with the learned potential PET-MAD-S 1.6.0 and D3 (86 atoms): 829 s on 16 vCPUs (Intel Xeon).", "r²SCAN+rVV10 first steps from several poses in the DFT code, 4 runs (86 atoms): 508 to 2,484 s each on 8 vCPUs (AMD EPYC, Intel Xeon).", "r²SCAN+rVV10 relaxation, 5 runs (86 atoms): 664 to 2,410 s each on 8 vCPUs (Intel Xeon).", "run in the DFT code that needed more memory: 1,120 s on 8 vCPUs (Intel Xeon).", "r²SCAN+rVV10 single point (86 atoms): 576 s on 16 vCPUs (Intel Xeon).", "r²SCAN+rVV10 single point, 2 runs (86 atoms): 879 to 958 s each on 8 vCPUs (Intel Xeon).", "rev-vdW-DF2 relaxation, 2 runs (86 atoms): 428 to 903 s each on 8 vCPUs (AMD EPYC, Intel Xeon).", "rev-vdW-DF2 single point, 2 runs (86 atoms): 209 to 287 s each on 8 vCPUs (Intel Xeon).", "vdW-DF2 relaxation, 2 runs (86 atoms): 1,159 to 1,655 s each on 8 vCPUs (Intel Xeon).", "vdW-DF2 single point, 2 runs (86 atoms): 120 to 244 s each on 8 vCPUs (AMD EPYC, Intel Xeon)."]}